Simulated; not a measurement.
{"reaction": "Ti(C5Me5)(OMe)3 + H2 → Ti(C5Me5)H(OMe)2 + MeOH", "what": "Exchange of OMe in trimethoxo(pentamethylcyclopentadienyl)titanium with H2, in the gas", "ligands": {"C5Me5": "pentamethylcyclopentadienyl", "OMe": "methoxo"}, "about": "Each species is calculated as one uncharged molecule in vacuum, in its lowest form found, whatever its form in a real solid, liquid or vapour. Molecules are chosen to fill series, and some have never been made.", "series": ["Exchange of OMe in Ti(OMe)3Z with H2, in the gas", "Exchange of OMe in Ti(C5Me5)(OMe)3 with a co-reactant, in the gas"], "method": {"program": "The DFT code, in Gaussian basis sets, with all electrons and scalar relativity (X2C).", "structures": "Shapes, conformers and spins were searched with the learned potential OrbMol-v2. The lowest few of each spin were then relaxed in PBE0-D3(BJ), which also gave the harmonic vibrations. That used x2c-TZVPPall on C and H, and the energies' basis on other atoms.", "energies": "Single points on those structures, each with a search for lower electronic states, in x2c-TZVPPall (quadruple zeta from K on) with added diffuse functions, and with no counterpoise correction. Open shells are unrestricted, and so is a singlet where that lowers it. Each species has the spin that is lowest in ωB97M-V, which is the main method. ωB97M(2) is a double hybrid.", "CCSD(T)": "On restricted Hartree–Fock orbitals, in x2c-TZVPPall, plus MP2's change on going to x2c-QZVPPall with added diffuse functions. Hf to Hg instead have cc-pwCVTZ-PP and cc-pwCVQZ-PP, with core potentials. The valence is correlated, with any shells just under it, and the rest is frozen. It isn't extrapolated to a complete basis.", "thermal_terms": "An ideal gas at 1 bar, of rigid rotors with PBE0-D3(BJ)'s unscaled harmonic vibrations. The entropy of modes under about 100 cm⁻¹ is damped by Grimme's formula. Only one conformer counts, so entropies and free energies of floppy molecules are rough. All the methods share these terms, and the spin–orbit shift.", "charges_and_bond_orders": "Intrinsic charges and spin populations come from the DFT code's own form of intrinsic atomic orbitals, and bond orders are Wiberg–Mayer indices in similar orbitals.", "spin_orbit_coupling": "Only degenerate radicals' first-order lowering is counted, from their PBE0 orbitals, or for a free atom from the DFT code's built-in PBE atom."}, "check_against_measurements": "This reaction counts as unchecked, as the check had too few cases like it. On 30 measured exchange enthalpies (nearly all the mean, per ligand, of replacing all of a centre's halides, methyls or hydrides with HF or water), ωB97M-V is off by a mean of 5 kJ/mol (11%), and passes the marks that were set beforehand.", "check_of_the_search": "Of 139 random reactions that were searched again, with 2.5 times the effort and other random starts, 0 of 263 species and 2 of 32 saddles came out over 4 kJ/mol lower. The largest fall in a barrier was 41 kJ/mol (13%). The reaction enthalpies moved by a mean of 0.1 kJ/mol (0.04%). That leaves out 1 whose repeat hadn't ended.", "products_less_reactants": {"enthalpy_at_298_K_kJ_per_mol": {"ωB97M-V": 112.5, "PBE0-D3(BJ)": 112.2, "r²SCAN-D4": 133.4, "ωB97M(2)": 119.8, "CCSD(T)": 119.7}, "agreement": "The 5 values agree on its sign. They span 21 kJ/mol, or 19% of ωB97M-V's.", "its_parts_kJ_per_mol": {"ωB97M-V electronic energy": 100.5, "spin–orbit shift": 0.0, "PBE0-D3(BJ) zero-point energy": 17.9, "heating to 298 K": -5.9}, "PBE0-D3(BJ)_entropy_at_298_K_J_per_mol_K": 43, "ωB97M-V_Gibbs_energy_at_1_bar_kJ_per_mol": {"298 K": 100, "500 K": 90, "700 K": 82}, "D3(BJ)_dispersion's_part_of_PBE0's_value_kJ_per_mol": 11.9}, "barrier": {"path": "One step, in the reactant's spin, in which one molecule of the co-reactant binds to the centre, and passes a hydrogen to the leaving ligand's donor atom. No other mechanism was searched, and one may be faster.", "search": "It's the lowest found in 40 tries with the learned potential OrbMol-v2, refined in PBE0-D3(BJ). Only the potential's own saddle, which lies close by, was followed downhill to both sides.", "check_against_measurements": "This kind of step is unchecked, as the check had no such case. A check on 9 measured activation energies (of β-hydride elimination from alkyls of B, Al and Ga, and of the decay of SiH4, Si2H6 and GeH4) missed its marks, as only 5 gave a saddle in PBE0. With ωB97M-V added for such saddles, 9 of the same cases give one, and ωB97M-V is off by a mean of 10 kJ/mol (6.3%), and most on Si2H6, whose saddle lies under its products. Its changes between like molecules are 83% off, and too few are clear for a verdict.", "from_the_separate_reactants_to_the_saddle_without_tunnelling": {"enthalpy_at_298_K_kJ_per_mol": {"ωB97M-V": 130.2, "PBE0-D3(BJ)": 120.1, "r²SCAN-D4": 121.3, "ωB97M(2)": 128.9, "CCSD(T)": 130.8}, "agreement": "The 5 values agree on its sign. They span 11 kJ/mol, or 8% of ωB97M-V's.", "its_parts_kJ_per_mol": {"ωB97M-V electronic energy": 126.8, "spin–orbit shift": 0.0, "PBE0-D3(BJ) zero-point energy": 12.1, "heating to 298 K": -8.6}, "PBE0-D3(BJ)_entropy_at_298_K_J_per_mol_K": -131, "ωB97M-V_Gibbs_energy_at_1_bar_kJ_per_mol": {"298 K": 169, "500 K": 195, "700 K": 222}, "D3(BJ)_dispersion's_part_of_PBE0's_value_kJ_per_mol": -8.1}, "saddle_in_PBE0-D3(BJ)": {"imaginary_wavenumber_cm⁻¹": 984, "breaking": [{"bond": "H–H", "length_Å": 1.032, "order": 0.42}, {"bond": "Ti–O", "length_Å": 2.101, "order": 0.42}], "forming": [{"bond": "O–H", "length_Å": 1.198, "order": 0.4}, {"bond": "Ti–H", "length_Å": 1.944, "order": 0.32}], "moving_hydrogen's_intrinsic_charge_e": 0.23, "centre's_intrinsic_charge_e": 1.36, "atoms_Å": "Ti 0.000 0.000 0.000; C 3.167 -1.015 -0.387; C 1.765 -1.397 -0.709; C 0.896 -2.139 0.125; C 1.241 -2.737 1.443; C -0.354 -2.262 -0.544; C -1.525 -3.023 -0.028; C -0.255 -1.593 -1.785; C -1.316 -1.501 -2.826; C 1.053 -1.050 -1.882; C 1.606 -0.288 -3.035; H 3.438 -0.075 -0.868; H 3.303 -0.888 0.688; H 3.870 -1.782 -0.725; H 1.747 -3.698 1.313; H 1.901 -2.081 2.011; H 0.349 -2.912 2.045; H -1.311 -4.095 -0.016; H -1.785 -2.726 0.990; H -2.405 -2.874 -0.651; H -1.258 -0.557 -3.369; H -1.218 -2.312 -3.555; H -2.313 -1.567 -2.393; H 0.812 0.152 -3.638; H 2.194 -0.943 -3.684; H 2.255 0.520 -2.697; C 0.045 0.487 2.941; O 0.622 0.238 1.704; H 0.382 1.453 3.336; H -1.049 0.506 2.870; H 0.334 -0.286 3.664; C -3.031 0.186 0.002; O -1.740 0.112 0.500; H -3.056 0.724 -0.953; H -3.675 0.714 0.714; H -3.455 -0.813 -0.155; C 1.179 2.771 0.155; O 1.217 1.595 -0.621; H 1.768 3.551 -0.335; H 0.152 3.141 0.276; H 1.590 2.578 1.147; H -0.701 1.057 -1.474; H 0.207 1.495 -1.257"}}, "rates": {"method": "Transition-state theory for this one path, with no tunnelling or recrossing, for a free precursor molecule in 100 Pa of the co-reactant. It's capped where the step or its reverse would outrun the collisions of hard spheres 5 Å across. It's the forward rate alone, in the high-pressure limit, so a small molecule at a reactor's pressure can be far slower, and a surface far faster. The rates aren't checked against measurements, and an error of 10 kJ/mol changes one 8-fold at 300 °C. The methods share their entropies, whose error can be tenfold too, and isn't in the spread.", "200 °C": {"log10_of_the_rate_per_s": {"ωB97M-V": -11.2, "PBE0-D3(BJ)": -10.1, "r²SCAN-D4": -10.2, "ωB97M(2)": -11.0, "CCSD(T)": -11.2}, "spread_across_methods_in_powers_of_ten": 1.2, "in_ωB97M-V": {"set_by": "the saddle", "ΔH_kJ_per_mol": 127, "log10_of_the_prefactor_of_exp(−ΔH/RT)_per_s": 2.9}}, "300 °C": {"log10_of_the_rate_per_s": {"ωB97M-V": -8.6, "PBE0-D3(BJ)": -7.7, "r²SCAN-D4": -7.8, "ωB97M(2)": -8.5, "CCSD(T)": -8.7}, "spread_across_methods_in_powers_of_ten": 1.0, "in_ωB97M-V": {"set_by": "the saddle", "ΔH_kJ_per_mol": 126, "log10_of_the_prefactor_of_exp(−ΔH/RT)_per_s": 2.9}}, "400 °C": {"log10_of_the_rate_per_s": {"ωB97M-V": -6.8, "PBE0-D3(BJ)": -6.0, "r²SCAN-D4": -6.1, "ωB97M(2)": -6.7, "CCSD(T)": -6.8}, "spread_across_methods_in_powers_of_ten": 0.8, "in_ωB97M-V": {"set_by": "the saddle", "ΔH_kJ_per_mol": 126, "log10_of_the_prefactor_of_exp(−ΔH/RT)_per_s": 3.0}}}, "species": [{"species": "Ti(C5Me5)(OMe)3", "name": "trimethoxo(pentamethylcyclopentadienyl)titanium", "formula": "C13H24O3Ti", "spin": "singlet", "starts_relaxed": {"by the learned potential": 32, "by DFT, until clearly higher": 2}, "in_PBE0-D3(BJ)": {"bonds_to_the_centre": [{"ligand": "C5Me5", "count": 1, "binds": "by 5 of its 5 possible donor atoms", "distances_Å": {"Ti–C": [2.358, 2.367, 2.377, 2.389, 2.402]}, "sum_of_those_bonds'_orders": 1.1, "ligand's_intrinsic_charge_e": -0.28}, {"ligand": "OMe", "count": 1, "distances_Å": {"Ti–O": 1.815}, "bond_order": 0.94, "relaxed_force_constant_N_per_m": 290, "ligand's_intrinsic_charge_e": -0.38}, {"ligand": "OMe", "count": 1, "distances_Å": {"Ti–O": 1.796}, "bond_order": 0.98, "relaxed_force_constant_N_per_m": 346, "ligand's_intrinsic_charge_e": -0.36}, {"ligand": "OMe", "count": 1, "distances_Å": {"Ti–O": 1.844}, "bond_order": 0.87, "relaxed_force_constant_N_per_m": 297, "ligand's_intrinsic_charge_e": -0.41}], "angles_degrees": {"C5Me5–Ti–O": [110, 118, 119], "O–Ti–O": [101, 103, 105]}, "centre's_charge_e": {"intrinsic": 1.42, "Bader": 2.17}, "dipole_moment_D": 1.41, "highest_filled_level_eV": -6.17, "orbital_gap_eV": 5.64, "zero_point_energy_kJ_per_mol": 913.7, "entropy_at_298_K_J_per_mol_K": 678, "strongest_harmonic_infrared_bands_[cm⁻¹,km/mol]": [[589, 265], [1166, 206], [1188, 282], [1223, 304], [2993, 322]], "atoms_Å": "Ti 0.000 0.000 0.000; C 2.021 2.386 1.408; C 1.768 1.617 0.161; C 0.890 2.023 -0.877; C 0.081 3.274 -0.857; C 0.945 1.048 -1.901; C 0.250 1.075 -3.219; C 1.834 0.025 -1.482; C 2.190 -1.175 -2.292; C 2.348 0.383 -0.209; C 3.350 -0.378 0.591; H 2.470 3.357 1.180; H 2.701 1.854 2.073; H 1.089 2.557 1.949; H -0.403 3.409 0.112; H -0.696 3.267 -1.620; H 0.711 4.151 -1.034; H -0.343 0.173 -3.385; H 0.977 1.146 -4.032; H -0.417 1.932 -3.302; H 1.314 -1.610 -2.777; H 2.900 -0.913 -3.083; H 2.654 -1.951 -1.684; H 4.346 0.061 0.487; H 3.416 -1.416 0.268; H 3.103 -0.379 1.654; C -2.618 0.800 -1.266; O -1.590 -0.046 -0.874; H -2.407 1.266 -2.235; H -2.780 1.600 -0.534; H -3.550 0.233 -1.364; C 0.925 -2.877 0.786; O 0.245 -1.716 0.469; H 0.214 -3.670 1.039; H 1.590 -2.729 1.644; H 1.531 -3.228 -0.058; C -1.503 0.325 2.389; O -0.498 0.841 1.563; H -2.451 0.210 1.850; H -1.668 1.004 3.231; H -1.227 -0.658 2.788"}}, {"species": "H2", "name": "hydrogen", "formula": "H2", "smiles": "[H][H]", "spin": "singlet"}, {"species": "Ti(C5Me5)H(OMe)2", "name": "hydridodimethoxo(pentamethylcyclopentadienyl)titanium", "formula": "C12H22O2Ti", "spin": "singlet", "starts_relaxed": {"by the learned potential": 32, "by DFT, until clearly higher": 1}, "in_PBE0-D3(BJ)": {"bonds_to_the_centre": [{"ligand": "C5Me5", "count": 1, "binds": "by 5 of its 5 possible donor atoms", "distances_Å": {"Ti–C": [2.336, 2.337, 2.357, 2.36, 2.362]}, "sum_of_those_bonds'_orders": 1.14, "ligand's_intrinsic_charge_e": -0.26}, {"ligand": "H", "count": 1, "distances_Å": {"Ti–H": 1.693}, "bond_order": 0.82, "relaxed_force_constant_N_per_m": 168, "ligand's_intrinsic_charge_e": -0.27}, {"ligand": "OMe", "count": 2, "distances_Å": {"Ti–O": 1.788}, "bond_order": 1.01, "relaxed_force_constant_N_per_m": 367, "ligand's_intrinsic_charge_e": -0.35}], "angles_degrees": {"C5Me5–Ti–H": [102], "C5Me5–Ti–O": [120], "H–Ti–O": [101], "O–Ti–O": [109]}, "centre's_charge_e": {"intrinsic": 1.23, "Bader": 2.02}, "dipole_moment_D": 2.5, "highest_filled_level_eV": -6.27, "orbital_gap_eV": 5.62, "zero_point_energy_kJ_per_mol": 822.8, "entropy_at_298_K_J_per_mol_K": 613, "strongest_harmonic_infrared_bands_[cm⁻¹,km/mol]": [[1214, 640], [1235, 227], [1728, 217], [2998, 218], [3042, 166]], "atoms_Å": "Ti 0.000 0.000 0.000; C 2.602 0.603 -2.079; C 1.664 1.247 -1.116; C 1.848 1.403 0.277; C 3.035 0.987 1.077; C 0.709 2.078 0.797; C 0.530 2.476 2.222; C -0.174 2.334 -0.278; C -1.496 3.018 -0.209; C 0.409 1.810 -1.460; C -0.119 1.973 -2.844; H 3.020 1.342 -2.768; H 2.102 -0.157 -2.682; H 3.438 0.127 -1.567; H 3.560 0.150 0.618; H 3.748 1.812 1.172; H 2.753 0.685 2.086; H 1.202 3.300 2.481; H -0.487 2.813 2.418; H 0.745 1.655 2.909; H -2.240 2.505 -0.822; H -1.427 4.047 -0.572; H -1.880 3.054 0.810; H 0.206 1.160 -3.491; H -1.208 1.990 -2.856; H 0.236 2.913 -3.280; H -0.809 -0.273 -1.462; C -2.402 0.280 1.978; O -1.363 -0.106 1.153; H -3.222 0.718 1.398; H -2.071 1.022 2.714; H -2.794 -0.584 2.524; C 2.063 -2.347 0.064; O 0.981 -1.491 0.133; H 1.723 -3.372 -0.114; H 2.747 -2.072 -0.747; H 2.627 -2.338 1.004"}}, {"species": "MeOH", "name": "methanol", "formula": "CH4O", "smiles": "CO", "spin": "singlet"}], "run_times": ["search over shapes, conformers and spins, with the learned potential OrbMol-v2, 4 runs (2 to 41 atoms): 10 to 427 s each on 4 vCPUs (AMD EPYC).", "PBE0-D3(BJ) relaxations and vibrations, in the DFT code, 2 runs (37 to 41 atoms): 279 to 743 s each on 16 vCPUs (AMD EPYC).", "single points in four functionals, with PBE0's charges and bond orders, in the DFT code, 3 runs (37 to 43 atoms): 255 to 327 s each on 16 vCPUs (AMD EPYC).", "PBE0-D3(BJ) relaxations and vibrations, in the DFT code, 2 runs (2 to 6 atoms): 3 to 16 s each on 4 vCPUs (AMD EPYC).", "single points in four functionals, with PBE0's charges and bond orders, in the DFT code, 2 runs (2 to 6 atoms): 10 to 20 s each on 4 vCPUs (AMD EPYC).", "CCSD(T) in a triple-zeta basis, and MP2 in a quadruple-zeta one, in the DFT code, 3 runs (37 to 43 atoms): 98 to 260 s each on one H200.", "CCSD(T) in a triple-zeta basis, and MP2 in a quadruple-zeta one, in the DFT code, 2 runs (2 to 6 atoms): 3 to 5 s each on 4 vCPUs (AMD EPYC).", "search for the saddle point, with the learned potential OrbMol-v2 (43 atoms): 2,017 s on 4 vCPUs (AMD EPYC).", "PBE0-D3(BJ) saddle search and vibrations, in the DFT code (43 atoms): 352 s on 16 vCPUs (AMD EPYC)."]}